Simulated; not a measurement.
{"formula": "Pt2NiIn", "space_group": "P4/mmm", "property": "magnetic ground state among collinear orders", "method": {"name": "r²SCAN", "program": "dft", "known_error": "On metals of V to Ni other than oxides and halides in our tests, it told rightly whether a magnet has a net moment or is an antiferromagnet in 82 of 96, made strong magnets' net moments 14% too large on average, and gave moments to 13 of 22 that have no magnetic order. Its competing phases and elements may have used any of our builds. Put on one zero, their energies agreed within 0.13 meV per atom in nine of ten, but about one magnetic run in fifty ended in another state."}, "notes": ["The moments are spins alone, and a site's is that within a sphere whose radius is about 0.4 of its atom's shortest bond.", "The values with spin–orbit coupling rest on a further run, with no atom moved and the spins started along c. All the others leave it out.", "Moments that are too large can reverse the polarisation's sign, as they do in iron.", "In our tests r²SCAN made most magnetic metals' net moments too large, a few by over half. A weak moment can be several times too large, and even a large one may not be real."], "caution": "Some of these results are doubtful; see the notes after them.", "structure": {"cell": {"a": 3.974, "c": 3.842}, "sites": [["Pt", "2e", 0, 0.5, 0.5], ["Ni", "1a", 0, 0, 0], ["In", "1c", 0.5, 0.5, 0]], "relaxed_in": "r²SCAN", "starting_structure": "a calculated one from the Open Quantum Materials Database"}, "values": {"magnetic_order": "ferromagnetic", "kind_of_order_is_decided_in_this_method": true, "net_moment_μB_per_formula_unit": 0.82, "magnetisation_T": 0.16, "site_moments_μB": {"Pt": 0.12, "Ni": 0.71}, "spin_polarisation_at_fermi_level_percent": -54, "with_spin_orbit": {"sizes_of_spin_moments_μB": {"Ni": 0.68}, "net_spin_moment_μB_per_formula_unit": 0.8}, "without_it_on_the_same_k_points": {"sizes_of_spin_moments_μB": {"Ni": 0.71}, "net_spin_moment_μB_per_formula_unit": 0.84}, "list_of_orders": [{"order": "parallel spins", "energy_meV_per_magnetic_atom": 0}, {"order": "spins opposed in half of the Ni–Ni pairs at 3.84 Å and none at 3.98 Å", "energy_meV_per_magnetic_atom": 5.7}, {"order": "spins opposed in all of the Ni–Ni pairs at 3.84 Å and none at 3.98 Å", "energy_meV_per_magnetic_atom": 33}, {"order": "spins opposed in all of the Ni–Ni pairs at 3.84 Å and all at 3.98 Å", "energy_meV_per_magnetic_atom": 37}]}, "ground_state": {"method": "r²SCAN", "program": "dft", "energy_above_hull_meV_per_atom": 40}, "notes_on_the_results": {"notes": ["By their coarse meshes of k-points, the list's energies can be several meV off.", "The polarisation is averaged over about 0.1 eV, and is negative since it favours the minority spin.", "This is the lowest state found from eight collinear starts. The list's distances and energies, per Ni, are from rougher runs with fewer k-points, on the structure relaxed from parallel spins. With the full k-points, and relaxed only where that promised a gain, the best other state lies 6.7 meV per Ni higher. The best other state turns over less often than the simplest orders do, as with two layers up and two down, or unevenly, as with one spin in four. Against parallel spins, the lowest of the simplest lies at +31 meV per Ni with the full k-points. The list leaves out further states, from +49 up."]}}